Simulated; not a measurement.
{"formula": "NbCr2", "space_group": "Fd-3m", "property": "formation and cohesive energy", "units": {"formation energy": "eV per atom", "cohesive energy": "eV per atom"}, "notes": ["The measured volume is a single paper's, mostly at room temperature, and other papers' can differ from it by 1 or 2%.", "These energies are for 0 K, without zero-point motion, and without spin–orbit coupling unless their method names it.", "The starting structure is a measured one from the Crystallography Open Database, with 6 atoms in the primitive cell.", "Each ground state has the lowest of a few collinear magnetic orders, which needn't be the real crystal's.", "A method without structure_from relaxed the crystal itself. Its time sums all of its runs on this crystal, with any search of magnetic orders. A method with structure_from starts from that ground state, whose runs its time leaves out, and so does one with relaxed_again_from, which then relaxes the crystal by its own method. Runs on elements and free atoms, which many crystals share, are mostly left out too. Machines differ, so like runs' times can differ severalfold. K-points are counted before symmetry."], "calculated": {"learned potentials": [{"method": "MACE-MPA-0 (a learned potential that was trained on PBE), at its own relaxed structure and not DFT's", "program": "UPET 0.3.1; MACE 0.3.16; ASE 3.30", "values": {"formation energy": -0.044}, "vCPU_hours": 0.18, "longest_run": "The learned potentials MACE-MPA-0, PET-MAD, PET-OMat and PET-OMATPES, relaxation in each (24 atoms): 34 s on 4 vCPUs (AMD EPYC)", "time_is_shared_with": ["PET-OMATPES", "PET-OMat"]}, {"method": "PET-OMat (a learned potential that was trained on PBE), at its own relaxed structure and not DFT's", "program": "UPET 0.3.1; MACE 0.3.16; ASE 3.30", "values": {"formation energy": -0.043}, "vCPU_hours": 0.18, "longest_run": "The learned potentials MACE-MPA-0, PET-MAD, PET-OMat and PET-OMATPES, relaxation in each (24 atoms): 34 s on 4 vCPUs (AMD EPYC)", "time_is_shared_with": ["PET-OMATPES", "MACE-MPA-0"]}, {"method": "PET-OMATPES (a learned potential that was trained on r²SCAN), at its own relaxed structure and not DFT's", "program": "UPET 0.3.1; MACE 0.3.16; ASE 3.30", "notes": ["In our tests against r²SCAN, PET-OMATPES's formation energies were typically 0.2 eV too low for each Cr (with a scatter of 0.15)."], "values": {"formation energy": -0.031}, "vCPU_hours": 0.18, "longest_run": "The learned potentials MACE-MPA-0, PET-MAD, PET-OMat and PET-OMATPES, relaxation in each (24 atoms): 34 s on 4 vCPUs (AMD EPYC)", "time_is_shared_with": ["PET-OMat", "MACE-MPA-0"]}], "the local density approximation": [{"method": "LDA", "program": "our DFT code", "notes": ["Its PAW files were made for PBE, and in tests two programs' LDA formation energies typically differed by 0.01 eV per atom, and by 0.02 in oxides."], "values": {"formation energy": -0.017}, "volume_above_measured_percent": -6.7, "magnetic_order": "none", "vCPU_hours": 0.36, "longest_run": "Our DFT code, LDA single point (12 atoms, 256 k-points, spin-polarised, light settings): 43 s on 4 vCPUs (Intel Xeon)"}], "GGAs": [{"method": "AM05", "program": "VASP 6.6.1", "values": {"formation energy": -0.038}, "volume_above_measured_percent": -4.6, "magnetic_order": "none"}, {"method": "BLYP", "program": "our DFT code", "values": {"formation energy": -0.014}, "volume_above_measured_percent": 2.0, "magnetic_order": "none", "vCPU_hours": 0.39, "longest_run": "Our DFT code, BLYP single point (12 atoms, 256 k-points, spin-polarised, light settings): 70 s on 4 vCPUs (Intel Xeon)"}, {"method": "PBE", "program": "VASP 6.6.1", "values": {"formation energy": -0.035}, "volume_above_measured_percent": -1.1, "magnetic_order": "none"}, {"method": "PBE", "program": "our DFT code", "values": {"formation energy": -0.033}, "volume_above_measured_percent": -1.2, "magnetic_order": "none", "vCPU_hours": 0.44, "longest_run": "Our DFT code, PBE single point (12 atoms, 256 k-points, spin-polarised, light settings): 60 s on 4 vCPUs (Intel Xeon)"}, {"method": "PBEsol", "program": "our DFT code", "values": {"formation energy": -0.03}, "volume_above_measured_percent": -4.4, "magnetic_order": "none", "vCPU_hours": 0.31, "longest_run": "Our DFT code, PBEsol single point (12 atoms, 216 k-points, spin-polarised, light settings): 47 s on 4 vCPUs (Intel Xeon)"}, {"method": "PBEsol", "program": "VASP 6.6.1", "values": {"formation energy": -0.035}, "volume_above_measured_percent": -4.3, "magnetic_order": "none"}, {"method": "revPBE", "program": "our DFT code", "values": {"formation energy": -0.028}, "volume_above_measured_percent": 0.1, "magnetic_order": "none", "vCPU_hours": 0.45, "longest_run": "Our DFT code, revPBE single point (12 atoms, 216 k-points, spin-polarised, light settings): 66 s on 4 vCPUs (Intel Xeon)"}, {"method": "RPBE", "program": "our DFT code", "values": {"formation energy": -0.025}, "volume_above_measured_percent": 0.6, "magnetic_order": "none", "vCPU_hours": 0.48, "longest_run": "Our DFT code, RPBE single point (12 atoms, 256 k-points, spin-polarised, light settings): 65 s on 4 vCPUs (Intel Xeon)"}], "GGAs with dispersion forces": [{"method": "BEEF-vdW", "program": "VASP 6.6.1", "values": {"formation energy": -0.014}, "volume_above_measured_percent": -0.7, "magnetic_order": "none"}, {"method": "optB86b-vdW", "program": "VASP 6.6.1", "values": {"formation energy": -0.026}, "volume_above_measured_percent": -3.1, "magnetic_order": "none"}, {"method": "optB88-vdW", "program": "VASP 6.6.1", "values": {"formation energy": -0.018}, "volume_above_measured_percent": -1.9, "magnetic_order": "none"}, {"method": "PBE+D3", "program": "our DFT code", "values": {"formation energy": -0.028}, "volume_above_measured_percent": -4.1, "magnetic_order": "none", "vCPU_hours": 0.42, "longest_run": "Our DFT code, PBE+D3 single point (12 atoms, 216 k-points, spin-polarised, light settings): 60 s on 4 vCPUs (Intel Xeon)"}, {"method": "rev-vdW-DF2", "program": "VASP 6.6.1", "values": {"formation energy": -0.028}, "volume_above_measured_percent": -2.9, "magnetic_order": "none"}, {"method": "revPBE+D3", "program": "our DFT code", "values": {"formation energy": -0.022}, "volume_above_measured_percent": -5.4, "magnetic_order": "none", "vCPU_hours": 0.32, "longest_run": "Our DFT code, revPBE+D3 single point (12 atoms, 256 k-points, spin-polarised, light settings): 51 s on 4 vCPUs (Intel Xeon)"}, {"method": "rVV10", "program": "VASP 6.6.1", "values": {"formation energy": -0.043}, "volume_above_measured_percent": 0.4, "magnetic_order": "none"}, {"method": "vdW-DF-cx", "program": "VASP 6.6.1", "values": {"formation energy": -0.027}, "volume_above_measured_percent": -4.1, "magnetic_order": "none"}, {"method": "vdW-DF2", "program": "VASP 6.6.1", "values": {"formation energy": -0.025}, "volume_above_measured_percent": 3.9, "magnetic_order": "none"}, {"method": "vdW-DF3-opt2", "program": "VASP 6.6.1", "values": {"formation energy": -0.028}, "volume_above_measured_percent": -3.2, "magnetic_order": "none"}, {"method": "BEEF-vdW, with its ensemble's spread", "program": "VASP 6.6.1", "relaxed_again_from": "r²SCAN", "uncertainty_of_the_calculation": {"formation energy": 0.08}, "values": {"formation energy": -0.014}}], "meta-GGAs": [{"method": "LAK", "program": "VASP 6.6.1", "values": {"formation energy": 0.234}, "volume_above_measured_percent": 10.7, "magnetic_order": "antiferromagnetic"}, {"method": "MS2", "program": "VASP 6.6.1", "values": {"formation energy": 0.114}, "volume_above_measured_percent": -3.3, "magnetic_order": "none"}, {"method": "revTPSS", "program": "VASP 6.6.1", "notes": ["In our tests this functional took one or more elements, which it isn't run on, to energies that seem too low by over 0.1 eV per atom. A compound could do the same."], "values": {"formation energy": -0.01}, "volume_above_measured_percent": -3.6, "magnetic_order": "none"}, {"method": "r²SCAN", "program": "our DFT code", "values": {"formation energy": 0.151, "cohesive energy": 4.32}, "volume_above_measured_percent": -2.6, "magnetic_order": "none", "vCPU_hours": 1.8, "longest_run": "Our DFT code, r²SCAN relaxation (12 atoms, 192 k-points, spin-polarised, 10 steps): 91 s on 16 vCPUs (AMD EPYC)"}, {"method": "r²SCAN", "program": "VASP 6.6.1", "values": {"formation energy": 0.148, "cohesive energy": 4.3}, "volume_above_measured_percent": -2.4, "magnetic_order": "none"}, {"method": "r²SCAN", "program": "ABINIT 10.8.3", "values": {"formation energy": 0.147}, "volume_above_measured_percent": -2.7, "magnetic_order": "none"}, {"method": "r²SCAN+D3", "program": "our DFT code", "values": {"formation energy": 0.137}, "volume_above_measured_percent": -3.8, "magnetic_order": "none", "vCPU_hours": 2.0, "longest_run": "Our DFT code, r²SCAN+D3 single point (12 atoms, 256 k-points, spin-polarised, light settings): 2.1 min on 4 vCPUs (Intel Xeon)"}, {"method": "r²SCAN+D4", "program": "our DFT code", "values": {"formation energy": 0.149}, "volume_above_measured_percent": -3.1, "magnetic_order": "none", "vCPU_hours": 2.3, "longest_run": "Our DFT code, r²SCAN+D4 relaxation (12 atoms, 192 k-points, spin-polarised, 10 steps): 1.9 min on 16 vCPUs (AMD EPYC)"}, {"method": "r²SCAN+rVV10", "program": "our DFT code", "values": {"formation energy": 0.139, "cohesive energy": 4.62}, "volume_above_measured_percent": -3.2, "magnetic_order": "none", "vCPU_hours": 5.5, "longest_run": "Our DFT code, r²SCAN+rVV10 relaxation (12 atoms, 192 k-points, spin-polarised, 10 steps): 6.7 min on 16 vCPUs (AMD EPYC)"}, {"method": "SCAN", "program": "VASP 6.6.1", "values": {"formation energy": 0.15}, "volume_above_measured_percent": -3.3, "magnetic_order": "none"}], "hybrid functionals": [{"method": "B3LYP", "program": "our DFT code", "values": {"formation energy": 0.519}, "volume_above_measured_percent": -1.6, "magnetic_order": "none", "vCPU_hours": 2.6, "longest_run": "Our DFT code, r²SCAN relaxation (12 atoms, 192 k-points, spin-polarised, 10 steps): 91 s on 16 vCPUs (AMD EPYC)"}, {"method": "HSE06", "program": "our DFT code", "values": {"formation energy": 0.699}, "volume_above_measured_percent": -4.4, "magnetic_order": "ferromagnetic, too faint to trust", "vCPU_hours": 3.0, "longest_run": "Our DFT code, HSE06 relaxation (6 atoms, 5×5×5 k-mesh, spin-polarised, 4 steps): 2.0 min on 16 vCPUs (Intel Xeon)"}, {"method": "HSE06+D3", "program": "our DFT code", "values": {"formation energy": 0.615}, "volume_above_measured_percent": -7.8, "magnetic_order": "ferromagnetic, too faint to trust", "vCPU_hours": 6.7, "longest_run": "Our DFT code, r²SCAN+rVV10 relaxation (12 atoms, 192 k-points, spin-polarised, 10 steps): 6.7 min on 16 vCPUs (AMD EPYC)"}, {"method": "HSEsol", "program": "our DFT code", "values": {"formation energy": 0.58}, "volume_above_measured_percent": -6.4, "magnetic_order": "ferromagnetic, too faint to trust", "vCPU_hours": 3.2, "longest_run": "Our DFT code, HSEsol relaxation (6 atoms, 5×5×5 k-mesh, spin-polarised, 5 steps): 1.7 min on 16 vCPUs (AMD EPYC)"}, {"method": "PBE0", "program": "our DFT code", "values": {"formation energy": 0.697}, "volume_above_measured_percent": -4.4, "magnetic_order": "none", "vCPU_hours": 2.5, "longest_run": "Our DFT code, r²SCAN relaxation (12 atoms, 192 k-points, spin-polarised, 10 steps): 91 s on 16 vCPUs (AMD EPYC)"}, {"method": "r²SCAN0", "program": "our DFT code", "values": {"formation energy": 0.771}, "volume_above_measured_percent": 14.5, "magnetic_order": "ferrimagnetic", "vCPU_hours": 3.9, "longest_run": "Our DFT code, r²SCAN single point (6 atoms, 1,024 k-points, spin-polarised): 3.6 min on 4 vCPUs (Intel Xeon)"}, {"method": "r²SCANh", "program": "our DFT code", "values": {"formation energy": 0.465}, "volume_above_measured_percent": -3.6, "magnetic_order": "ferromagnetic, too faint to trust", "vCPU_hours": 3.0, "longest_run": "Our DFT code, r²SCAN relaxation (12 atoms, 192 k-points, spin-polarised, 10 steps): 91 s on 16 vCPUs (AMD EPYC)"}], "the RPA": [{"method": "RPA", "program": "VASP 6.6.1", "structure_from": "r²SCAN", "uncertainty_of_the_calculation": {"formation energy": 0.05, "cohesive energy": 0.12}, "notes": ["The RPA's orbitals, r²SCAN's and not PBEsol's, were chosen here partly because they matched measured energies and volumes slightly better, in tests that may have included this crystal."], "values": {"formation energy": -0.07, "cohesive energy": 4.8}}]}, "without_a_value": [{"methods": ["PBE+U in our DFT code"], "why": "Our set-up doesn't run it: PBE+U's Hubbard U and elements' energies were fitted to oxides, and don't hold in an alloy."}, {"methods": ["OFR2 in VASP"], "why": "It gave no result. The electrons did not reach self-consistency."}, {"methods": ["AFQMC on cohesion, on r²SCAN in our DFT code"], "why": "Our set-up doesn't run it: As it's set up here, AFQMC walks closed shells at one k-point, so it takes only an insulator without moments, and this crystal isn't one."}, {"methods": ["diffusion Monte Carlo on cohesion, on r²SCAN in our DFT code"], "why": "Our set-up doesn't run it: As it's set up here, diffusion Monte Carlo takes only an insulator without moments, and this crystal isn't one."}]}